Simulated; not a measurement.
{"formula": "Sr5Ca3Mn6Fe2O24", "space_group": "Pm", "property": "Bader charges", "method": {"name": "r²SCAN+U (U = 1.7 eV on Mn and 2.5 eV on Fe), with Bader's analysis of the density", "program": "our DFT code", "known_error": "In our tests on over 100 crystals, our DFT code's and VASP's mean charges of an element differed by 0.01 e in the median, and by about 0.3 e at most, in perchlorates, where our DFT code's match a calculation with all the electrons."}, "notes": ["Sites are numbered by element in the order of the structure's list, and are given only where an element's atoms differ by 0.05 e or more.", "A Bader charge is not an oxidation state: in a salt it's usually smaller, and in an alloy it also counts how the atoms share the space.", "Our own script averages the atoms' charges, and gives any maximum of the density on a bond between two like atoms of a non-metal or metalloid to those atoms.", "Electrons between the atoms, as in an electride, count as an atom's unless the density has a maximum there.", "The remaining notes are on the crystal's structure and ground state.", "r²SCAN+U can choose the wrong magnetic order, or give one to a crystal that really has none."], "caution": "The crystal's structure or ground state is in some doubt; see the notes after the results.", "structure": {"cell": {"a": 7.617, "b": 7.556, "c": 7.575, "beta": 90.06}, "sites": [["Sr", "1a", 0, 0, 0], ["Sr", "1a", 0.0073, 0, 0.5006], ["Sr", "1a", 0.5025, 0, 0.5005], ["Sr", "1b", -0.0026, 0.5, 0.4997], ["Sr", "1b", 0.9861, 0.5, 0.9993], ["Ca", "1a", 0.4952, 0, 1.0005], ["Ca", "1b", 0.4996, 0.5, 0.5], ["Ca", "1b", 0.4842, 0.5, 0.999], ["Mn", "2c", 0.2499, 0.2517, 0.249], ["Mn", "2c", 0.2503, 0.2519, 0.7506], ["Mn", "2c", 0.7435, 0.2512, 0.7507], ["Fe", "2c", 0.7437, 0.251, 0.2496], ["O", "1a", 0.2609, 0, 0.2714], ["O", "1a", 0.2653, 0, 0.7288], ["O", "1a", 0.7218, 0, 0.784], ["O", "1a", 0.7279, 0, 0.219], ["O", "1b", 0.2395, 0.5, 0.2159], ["O", "1b", 0.2346, 0.5, 0.7835], ["O", "1b", 0.758, 0.5, 0.7183], ["O", "1b", 0.7529, 0.5, 0.278], ["O", "2c", -0.0032, 0.2373, 0.7634], ["O", "2c", 0.2391, 0.2767, 0.5004], ["O", "2c", 0.2714, 0.223, -0.0004], ["O", "2c", 0.4959, 0.2746, 0.7325], ["O", "2c", 0.4952, 0.2689, 0.2676], ["O", "2c", 0.7232, 0.2812, -0.0019], ["O", "2c", 0.7586, 0.2228, 0.5018], ["O", "2c", 0.998, 0.242, 0.2372]], "relaxed_in": "r²SCAN+U (U = 1.7 eV on Mn and 2.5 eV on Fe)", "starting_structure": "a calculated one from the Materials Project"}, "values": {"mean_charges_e": {"Sr": 1.62, "Ca": 1.63, "Mn": 2.01, "Fe": 1.97, "O": -1.21}, "charges_of_unlike_sites_e": {"O1": -1.22, "O2": -1.22, "O3": -1.22, "O4": -1.19, "O5": -1.2, "O6": -1.2, "O7": -1.19, "O8": -1.16, "O9": -1.24, "O10": -1.22, "O11": -1.21, "O12": -1.2, "O13": -1.19, "O14": -1.2, "O15": -1.2, "O16": -1.22}, "mean_basin_volumes_Å3": {"Sr": 14.5, "Ca": 11.3, "Mn": 6.6, "Fe": 6.6, "O": 11.5}}, "ground_state": {"method": "r²SCAN+U", "program": "our DFT code", "energy_above_hull_meV_per_atom": 41, "magnetic_order": "ferrimagnetic", "kind_of_order_is_decided_in_this_method": false}, "notes_on_the_results": {"notes": ["The remaining notes are on the crystal's structure and ground state.", "The magnetic order is undecided, since the lowest states are too close to rank with confidence.", "The crystal comes out as a metal with its U, which suits insulators: a U favours moments, and an order of charges or orbitals that would open a gap can be missed."]}, "run_times": {"this_property": ["Our DFT code, r²SCAN+U single point with Bader charges (40 atoms, 200 k-points, spin-polarised): 8.0 min on 16 vCPUs (AMD EPYC)."]}}